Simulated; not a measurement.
{"formula": "LaZnSbO", "space_group": "P4/nmm", "property": "vacancy", "of": {"defect": "Sb vacancy", "charge": 0}, "method": {"name": "r²SCAN supercell, relaxed in a fixed cell", "program": "dft", "known_error": "In 25 pure metals the vacancy's energy was 0.3 eV from the measured one on average and up to 1.1 eV off, and five vacancies other than O's in compounds with a gap were 0.2 to 1.1 eV too low; no alloy or metallic compound was checked, and of magnetic compounds only two oxides, whose O vacancies were 0.3 and 0.9 eV too high."}, "notes": ["It is in a supercell of 64 atoms that repeats every 12.0 Å.", "In the compound the chemical potential of Sb is at most its element's, and wherever it is lower, the vacancy costs less by as much.", "This functional tends to spread electrons that may really be localised, with a distortion and a deep level, and no starting structure was made to localise a single one.", "Only the neutral defect was calculated, though in a crystal with a gap a charged one may cost less.", "The values leave out spin–orbit coupling.", "The remaining notes are on the crystal's structure and ground state.", "With spin–orbit coupling a gap in r²SCAN is usually too narrow, so it needn't be nearer the real one than the gap without."], "caution": "Some of these results are doubtful; see the notes after them.", "values": {"formation_energy_with_its_atom_put_in_its_element_eV": 1.47, "the_same_with_no_atom_moved_eV": 2.01, "element_as": "rhombohedral Sb (space group R-3m)", "change_of_net_moment_muB": null}, "structure": {"origin_choice": 2, "cell": {"a": 4.228, "c": 9.602}, "sites": [["La", "2c", 0.25, 0.25, 0.3796], ["Zn", "2a", 0.75, 0.25, 0], ["Sb", "2c", 0.25, 0.25, 0.8226], ["O", "2b", 0.75, 0.25, 0.5]], "relaxed_in": "r²SCAN", "starting_structure": "a calculated one from the Materials Project"}, "ground_state": {"method": "r²SCAN", "program": "dft", "energy_above_hull_meV_per_atom": 0, "magnetic_order": "none"}, "notes_on_the_results": {"notes": ["In the unrelaxed cell, electrons or holes crowd the bands, for which our own rough estimate has taken 0.38 eV off. Without such corrections, relaxing gains 0.68 eV.", "Relaxing moves the nearest atoms: 4 Zn by 0.38 Å inwards. The distances that shorten by 0.4 Å or more, to under 3.6 Å, are 4 Zn–Zn from 2.99 to 2.58 Å.", "It has no moment in this cell, where both spins share an odd number of electrons equally, though a lone vacancy would have at least one unpaired. The crystal's gap in r²SCAN is 0.20 eV, and the vacancy leaves 1.0 electrons in the conduction band or near it. Electrons or holes crowd the band of so small a cell, and an estimate of that, 0.37 eV, has been taken off the energy. Even so, the vacancy's energy can lie 0.5 eV from a lone one's.", "A learned potential (PET-OMat) gave DFT its first guess, and found no other low minimum by pushing the atoms around this vacancy. From the undistorted crystal, DFT reached the same energy.", "The remaining notes are on the crystal's structure and ground state.", "In r²SCAN, a gap as narrow as this crystal's is often half the real one, or less."]}, "run_times": {"this_property": ["The learned potential PET-OMat, relaxations of a supercell with a vacancy (63 atoms, 1 defect position): 44 s on 16 vCPUs (AMD EPYC).", "r²SCAN relaxation in a fixed cell, 3 runs (2×2×2 k-mesh): from 27 s (63 atoms, 5 steps) to 34 s (63 atoms, 7 steps) on 16 vCPUs (AMD EPYC), summing to 90 s.", "r²SCAN single point, 5 runs (63 atoms): from 33 s to 44 s (both of those: 2×2×2 k-mesh, spin-polarised) on 16 vCPUs (AMD EPYC), summing to 3.2 min.", "r²SCAN single point, 2 runs: 8 s (8 atoms, 64 k-points) and 37 s (63 atoms, 2×2×2 k-mesh) on 4 vCPUs.", "Together these used 90 vCPU-minutes.", "Its runs, timed or not, include those on the perfect crystal, but not any shared ones behind its element's energy."]}}